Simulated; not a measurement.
{"formula": "CaP6N12H4", "space_group": "Cmce", "property": "band gap", "method": {"name": "HSE06, without phonons or spin–orbit coupling, but for the values that name the coupling", "program": "dft"}, "structure": {"cell": {"a": 8.618, "b": 4.91, "c": 22.331}, "sites": [["Ca", "4a", 0, 0, 0], ["P", "8f", 0, 0.0816, 0.2869], ["P", "16g", 0.164, 0.0051, 0.5936], ["N", "8f", 0, 0.0998, 0.4311], ["N", "8f", 0, 0.0968, 0.7725], ["N", "16g", 0.1501, 0.009, 0.3307], ["N", "16g", 0.1946, 0.185, 0.0728], ["H", "16g", 0.2548, 0.001, 0.6904]], "relaxed_in": "r²SCAN", "starting_structure": "a calculated one from the Materials Project"}, "values": {"band_gap_eV": 5.67, "gap_type": "direct", "valence_top_at": "Γ", "conduction_bottom_at": "Γ", "least_direct_gap_eV": 5.67, "band_gap_with_spin_orbit_eV": 5.67}, "ground_state": {"method": "r²SCAN", "program": "dft", "energy_above_hull_meV_per_atom": 0, "band_gap_eV": 4.78, "magnetic_order": "none"}, "notes_on_the_results": {"notes": ["Spin–orbit coupling doesn't change the gap in r²SCAN on this structure, and so is taken not to change HSE06's."], "on_the_method": {"known_error": "In our tests on crystals other than halides to which it gave 4 to 6 eV, HSE06 missed 14 measured band gaps by 0.4 eV on average, nearly always too narrow, and 28 edges of absorption by as much, either way."}}, "run_times": {"this_property": ["HSE06 single point with band energies (46 atoms, 16 k-points, bands at 5 k-points): 44 s on 16 vCPUs (AMD EPYC).", "r²SCAN+SOC single point with band energies (46 atoms, 25 k-points, with a search for the band edges over many further k-points): 24 s on 16 vCPUs (AMD EPYC).", "Together these used 18 vCPU-minutes.", "Of these, the runs added for a study of the band edges with spin–orbit coupling (methods run: r²SCAN+SOC) used 6.4 vCPU-minutes.", "A calculation may also rest on runs that weren't added for it."]}}